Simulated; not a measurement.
{"formula": "AgAl7", "space_group": "P-1", "property": "optical response and colour of a metal", "method": {"name": "r²SCAN", "program": "dft", "known_error": "In our tests on 21 metals, its reflectance near 633 nm missed the measured one by 4 percentage points in the median, but by 19 to 28 in copper, TiN and AuAl₂, and in an earlier test by 38 in VN."}, "notes": ["The spectrum is that of independent particles, without local fields or spin–orbit coupling. The free electrons' damping isn't calculated, but taken as 0.1 eV. The transitions between bands are smeared by 0.1 eV, and their lifetimes, which would smooth peaks and dips, are left out.", "A reflectance is a flat surface's at normal incidence, and the colour is that of its mirror reflection in daylight. They and ε are means over polarisations. The film is free-standing and has that mean ε, and the sunlight is AM1.5G. The sphere is far smaller than the wavelength, and a value for a range is a mean over photon energy. The dip is the lowest clear local minimum from 390 to 750 nm, and its place is only rough.", "The lowest plasmon is taken as the first energy at which ε₁ rises through zero with an ε₂ under 2, or under 5 if that zero is sharp. The strongest peak of energy loss can lie far higher. Over 8 eV ε₁ often grazes zero, so the plasmon can be many eV wide, and another zero could have counted. Its energy hasn't been tested against measurement."], "caution": "The crystal's structure or ground state is in some doubt; see the notes after the results.", "values": {"unscreened_plasma_energy_of_free_electrons_eV": 8.94, "least_unscreened_plasma_energy_over_polarisations_eV": 8.8, "polarisation_of_plasmon_and_onset": "none, as they are those of the mean ε", "lowest_plasmon_eV": 15.65, "interband_onset_eV": null, "reflectance_percent": {"450 nm": 85, "550 nm": 84, "633 nm": 82, "650 nm": 82}, "permittivity_at_633_nm": {"ε1": -37, "ε2": 33}, "dip_in_reflectance": {"wavelength_nm": 670, "reflectance_percent": 82}, "interband_ε2": {"0.5 eV": 221, "0.75 eV": 117, "1 eV": 62, "1.25 eV": 40, "1.5 eV": 32, "2 eV": 31, "3 eV": 9.8, "5 eV": 2.0}, "plasmonic_quality_−ε1/ε2_at_633_nm": 1.1, "colour_CIELAB": {"L*": 93, "a*": -1, "b*": -1, "C*": 2}, "sunlight_absorbed_by_an_opaque_piece_percent": 13, "daylight_through_a_10_nm_film_percent": 9, "width_of_hyperbolic_range_eV": 0.0, "absorption_of_a_small_sphere_in_water_um2_per_um3": {"400 to 700 nm": 4.4, "700 to 1350 nm": 1.2}, "mean_interband_ε2_from_800_to_2500_nm": 82}, "structure": {"cell": {"a": 4.922, "b": 4.938, "c": 5.643, "alpha": 89.95, "beta": 106.48, "gamma": 99.65}, "sites": [["Ag", "1a", 0, 0, 0], ["Al", "1b", 0, 0, 0.5], ["Al", "2i", 0.0013, 0.5012, 0.7468], ["Al", "2i", 0.4999, 0.7487, 0.1261], ["Al", "2i", 0.4989, 0.2532, 0.3754]], "relaxed_in": "r²SCAN", "starting_structure": "a calculated one from the Alexandria database"}, "ground_state": {"method": "r²SCAN", "program": "dft", "energy_above_hull_meV_per_atom": 40, "magnetic_order": "none"}, "notes_on_the_results": {"notes": ["The free electrons' plasma energy is 8.94 eV (9.0 along b, 9.0 perpendicular to the bc plane and 8.8 along c). With the transitions between bands, the lowest plasmon lies at 15.65 eV, where the mean ε₁ rises through zero and ε₂, with the free electrons' part, is 0.22.", "The mean ε₂ of the transitions between bands is already over 1 at 0.3 eV, the lowest energy that is looked at, so no onset is given. A clear window, in which it stays under 1 just above the plasmon, is looked for only where the plasmon lies under 5 eV.", "At 633 nm, depending on the polarisation, the reflectance runs from 81 to 84%, a contrast of 2 points by the unrounded values.", "The absorption of a small sphere of it in water has no strong, clear peak between 0.5 and 5 eV, but rises to 44 μm² per μm³ by 5 eV. The sphere's plasmon needs ε₁ near −3.5 and a small ε₂.", "The remaining notes are on the crystal's structure and ground state.", "Another structure of this formula, one from Alexandria in space group R-3m, lies 32 meV per atom below the crystal."]}, "run_times": {"this_property": ["r²SCAN single point with independent-particle optics (8 atoms, 486 k-points, 62 bands, k·p interpolation between the k-points): 20 s on 16 vCPUs (AMD EPYC)."]}}